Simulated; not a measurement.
{"formula": "KNaAgSb", "space_group": "P2_1/m", "property": "Mössbauer parameters", "of": {"nucleus": "121Sb"}, "method": {"name": "r²SCAN+rVV10", "program": "dft", "known_error": "In our tests its isomer shifts missed 16 measured ones by 0.5 mm/s on average, and its quadrupole couplings missed 83 measured ones of various elements, three of them Sb's, by 10% in the median."}, "notes": ["The parameters are for atoms at rest. Velocities are for the γ ray of 37.13 keV. The coupling is eQVzz, for the ground level's tabulated quadrupole moment Q of −543 mb (Stone, IAEA, INDC(NDS)-0833, 2021).", "The isomer shift is against InSb, from the density at the nucleus by a straight line that is fitted to the measured shifts of 16 sites. In our tests that line put InSb itself at +0.47 mm/s, and not at zero. How well it ranks similar crystals hasn't been tested.", "Spin–orbit coupling is left out, which can move the gradients at and beside Sb. In our tests it moved some heavy elements' by next to nothing, and Bi's in Bi₂Se₃ by over half.", "Where the asymmetry is near 1, the signs and Vzz's axis say little.", "The remaining notes are on the crystal's structure and ground state.", "Without spin–orbit coupling, a narrow gap in r²SCAN+rVV10 of a compound of Sb, Te, Hg or Tl can be too wide as well as too narrow."], "structure": {"cell": {"a": 5.949, "b": 5.846, "c": 6.93, "beta": 102.46}, "sites": [["K", "2e", 0.4386, 0.25, 0.82], ["Na", "2e", 0.814, 0.25, 0.4987], ["Ag", "2a", 0, 0, 0], ["Sb", "2e", 0.2503, 0.25, 0.2969]], "relaxed_in": "r²SCAN+rVV10", "starting_structure": "a calculated one from the Open Quantum Materials Database"}, "values": {"sites": {"Sb": {"isomer_shift_mm_per_s": 1.04, "quadrupole_coupling_mm_per_s": 3.72, "Vzz_1e21_V_per_m2": -8.5, "asymmetry": 0.83, "Vzz_axis": "at 81° to its shortest bond (to Ag)"}}}, "ground_state": {"method": "r²SCAN+rVV10", "program": "dft", "energy_above_hull_meV_per_atom": 5, "magnetic_order": "none"}, "notes_on_the_results": {"notes": ["By Löwdin's projections, Sb's valence shell holds 1.73 s and 4.52 p electrons, of which the p orbital along the axis of Vzz holds 1.61 electrons, and the two across it 1.45 each on average. These counts move charge from anions to cations, so they compare only between sites with like neighbours, and to about 0.03 electron. In our tests an imbalance of under 0.2 electron followed the gradient poorly. In a few test crystals an s electron was worth about −19 mm/s of shift, and a p electron +1."]}, "run_times": {"this_property": ["r²SCAN+rVV10 single point with electric field gradients (8 atoms, 160 k-points): 33 s on 4 vCPUs (Intel Xeon).", "r²SCAN+rVV10 single point (8 atoms, 160 k-points): 64 s on 4 vCPUs (Intel Xeon).", "Together these used 6.5 vCPU-minutes."]}}